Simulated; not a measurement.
{"formula": "C40H24S2", "space_group": "P-1", "property": "refractive index and optical absorption", "method": {"name": "r²SCAN+rVV10 by independent particles, moved to HSE06's gap, without excitons, local fields, phonons or spin–orbit coupling", "program": "dft", "known_error": "In our tests on three crystals of molecules or rare-gas atoms the refractive index was 6 to 9% too high, partly because their relaxed cells are denser than the measured ones."}, "notes": ["Local fields, which are strong in a molecule or a molecular ion, would lower the index most along its bonds, and can halve the birefringence.", "The onsets rest on HSE06's gap, which is too narrow in such crystals, and leave out excitons, which lower a real edge and so take back much of that error, or reverse it. In our two tests, that gap lay 0.3 and 0.4 eV above the measured edge of absorption.", "Coordinates of k are in the reciprocal axes of the conventional cell."], "caution": "The crystal's structure or ground state is in some doubt; see the notes after the results.", "structure": {"cell": {"a": 7.283, "b": 8.545, "c": 11.755, "alpha": 71.64, "beta": 76.07, "gamma": 75.32}, "sites": [["C", "2i", 0.0239, 0.0229, 0.3015], ["C", "2i", 0.0288, 0.8994, 0.1512], ["C", "2i", 0.0571, 0.9698, 0.7981], ["C", "2i", 0.1711, 0.4204, 0.1469], ["C", "2i", 0.1723, 0.8874, 0.3262], ["C", "2i", 0.213, 0.5428, 0.5247], ["C", "2i", 0.2327, 0.3353, 0.2571], ["C", "2i", 0.2309, 0.4048, 0.6257], ["C", "2i", 0.2504, 0.3612, 0.0448], ["C", "2i", 0.2851, 0.8393, 0.4221], ["C", "2i", 0.2908, 0.6803, 0.5147], ["C", "2i", 0.32, 0.4083, 0.7171], ["C", "2i", 0.3732, 0.1889, 0.267], ["C", "2i", 0.3905, 0.2148, 0.0539], ["C", "2i", 0.3901, 0.9344, 0.4502], ["C", "2i", 0.388, 0.6819, 0.6054], ["C", "2i", 0.3972, 0.5463, 0.7087], ["C", "2i", 0.4357, 0.0962, 0.3853], ["C", "2i", 0.4509, 0.129, 0.1644], ["C", "2i", 0.4574, 0.8404, 0.5642], ["H", "2i", -0.004, 0.8732, 0.0749], ["H", "2i", 0.0246, 0.8867, 0.6455], ["H", "2i", 0.0599, 0.5328, 0.1417], ["H", "2i", 0.1411, 0.5434, 0.4539], ["H", "2i", 0.1743, 0.8714, 0.8307], ["H", "2i", 0.1692, 0.3811, 0.3367], ["H", "2i", 0.1761, 0.2944, 0.6335], ["H", "2i", 0.2031, 0.429, 0.9587], ["H", "2i", 0.3306, 0.3007, 0.7962], ["H", "2i", 0.4543, 0.1673, 0.975], ["H", "2i", 0.4419, 0.9864, 0.8278], ["H", "2i", 0.4651, 0.5448, 0.7815], ["S", "2i", 0.2083, 0.7677, 0.2253]], "relaxed_in": "r²SCAN+rVV10", "starting_structure": "a measured one from the Crystallography Open Database"}, "values": {"refractive_index_at_long_wavelengths": 2.28, "electronic_permittivity": 5.43, "refractive_index_at_589_nm": 1.53, "refractive_index_at_589_nm_by_polarisation": {"at 36° from a": 0.42, "at 53° from c": 1.82, "at 49° from c": 2.35}, "birefringence_at_long_wavelengths": 1.141, "birefringence_at_589_nm": 1.925, "abbe_number": null, "onset_of_direct_absorption_at_1_per_μm_eV": 1.26, "onset_above_band_gap_eV": 0.0, "onset_of_direct_absorption_at_10_per_μm_eV": 1.31, "direct_absorption_at_589_nm_per_μm": 13, "efficiency_of_an_ideal_solar_cell_0.5_μm_thick_by_direct_absorption_percent": 30.1}, "ground_state": {"method": "r²SCAN+rVV10", "program": "dft", "energy_above_hull_meV_per_atom": 191, "magnetic_order": "none"}, "notes_on_the_results": {"notes": ["Every transition is moved up by 0.35 eV, which makes the least direct gap 1.26 eV, as in HSE06. That is also its band gap.", "The transition across r²SCAN+rVV10's least direct gap, at the zone-boundary point k = (0, 0, 0.5), is allowed: its Kane energy 2|p|²/m is 1.24 eV, as a mean over polarisations.", "Some polarisation reaches 1 per μm at 1.26 eV, but from 2.20 to 2.40 eV none does, and only at 3.04 eV do they all. The first polarisation lies at 24° from b and the last at 6° from b, 30° apart. In between, the strongest absorption falls back to 0.02 per μm, at 2.20 eV.", "Up to 8 eV, the mean ε₂, smoothed by 0.1 eV, has peaks of 7.1 at 1.4 eV, 3.5 at 3.4 eV and 5.1 at 5.8 eV.", "Light of 589 nm lies above the direct gap, so the index there is the real part of a complex one, which we haven't tested and which can change fast with the wavelength. The mean index doesn't rise from 656 nm to 486, where it is 2.22 and 1.87, so it has no Abbe number.", "The mean indices, the absorption, its onsets and the efficiency are from n and k averaged over the three principal polarisations, whose permittivities are the eigenvalues of the complex tensor. The electronic permittivity is the mean of those eigenvalues in the static limit, and so needn't be the mean index squared. At 589 nm the three polarisations have indices of 0.42, 1.82 and 2.34, and coefficients 4πk/λ of 39, 0.15 and 0.33 per μm. The onsets that are given for single polarisations are for linear ones, which needn't be these. Where the polarisations differ much, a real film or powder can be far from their mean, depending on its grains' size and orientation. For the first polarisation, ε₁ is negative, and a flat face would reflect 68% of the light, so the coefficient says how fast light dies away inside the crystal, and not how much of a beam is absorbed. Strong transitions at lower photon energies push at least one polarisation's ε₁ near or below zero there. Local fields and those transitions' lifetimes would move and weaken that resonance, so the values at this wavelength are only rough.", "Sunlight (AM1.5G) offers 37.2 mA/cm² above the band gap of 1.26 eV, of which a film 500 nm thick on a mirror, with no reflection at its front, absorbs 34.0. With only the radiative loss of a perfect absorber with that gap, a film's efficiency would be 30.1%.", "At photon energies where a polarisation has a negative ε₁ and an ε₂ under 0.05, it reflects light and hardly absorbs it, so its k counts as zero in the absorption, the onsets and the efficiency. That holds for a uniform film, and for these smeared lines, which have no far tails. Lines with tails could absorb much of that light, and so could a film of very fine grains, unless all three ε₁ are negative. Counting that k would raise the efficiency from 30.1 to 31.6%.", "The remaining notes are on the crystal's structure and ground state.", "Its volume ends 5% smaller than in the measured structure from which it began. The calculation leaves out thermal and zero-point expansion.", "In our tests on crystals of molecules, so narrow a gap in r²SCAN+rVV10 was typically 25 to 40% narrower than HSE06's, which may itself be too narrow."]}, "run_times": {"this_property": ["HSE06 single point with band energies (66 atoms, 18 k-points, bands at 7 k-points): 48 s on 32 vCPUs (Intel Xeon).", "r²SCAN+rVV10 single point with independent-particle optics (66 atoms, 60 k-points, 258 bands, k·p interpolation between the k-points): 1.9 min on 16 vCPUs (Intel Xeon).", "r²SCAN+rVV10 single point with independent-particle optics (66 atoms, 60 k-points, 1 k-point for the optics, 79 empty bands): 56 s on 16 vCPUs (Intel Xeon).", "Together these used 71 vCPU-minutes."]}}